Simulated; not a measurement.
{"formula": "Sr5In3", "space_group": "I4/mcm", "property": "orbital make-up of the electronic states", "method": {"name": "r²SCAN, with Löwdin's projections of the states", "program": "our DFT code", "known_error": "In our tests on 61 crystals, our DFT code and VASP agreed within 0.05 eV on a centre and 1 point on a share nine times in ten, but another choice of orbitals often changes a share by 10 to 60% of itself, and typically moves a centre by 0.1 eV, or by 0.3 for an early metal's d and 0.7 for a metal's p."}, "notes": ["Our DFT code projects the states on free atoms' orbitals, made orthogonal by Löwdin's method, and our own script averages over energy, so counts and shares are approximate."], "caution": "Some of these results are doubtful; see the notes after them.", "values": {"filled_shells": null, "shares_at_the_fermi_level_percent": null}, "structure": {"cell": {"a": 8.778, "c": 16.511}, "sites": [["Sr", "4c", 0, 0, 0], ["Sr", "16l", 0.1772, 0.6772, 0.1446], ["In", "4a", 0, 0, 0.25], ["In", "8h", 0.3865, 0.8865, 0]], "relaxed_in": "r²SCAN", "starting_structure": "a measured one from the Crystallography Open Database"}, "ground_state": {"method": "r²SCAN", "program": "our DFT code", "energy_above_hull_meV_per_atom": 9, "magnetic_order": "ferromagnetic"}, "notes_on_the_results": {"notes": ["A run for this analysis departs from the ground state's: a moment differs by 0.31 μB. So one of the two isn't converged, or they are in different states. For that reason its figures, which follow, don't count as the crystal's values. Filled states per atom, of the shells that this analysis covers, with their centre, and in brackets their mean energies around the 10% and the 90% mark: In 5s, 1.6 electrons at −5.06 eV (−6.35 to −2.92); In 5p, 3.3 electrons at −0.95 eV (−2.64 to −0.18). Energies are from the Fermi level, and states are counted down to −17 eV. A shell may have gaps between its marks, and a little weight in a distant band can pull either one far out.", "A run for this analysis departs from the ground state's: a moment differs by 0.31 μB. So one of the two isn't converged, or they are in different states. For that reason its figures, which follow, don't count as the crystal's values. States at the Fermi level, per eV and per atom of each element: Sr 4d 0.497, In 5s 0.010 and In 5p 0.920. So the states there are 43% Sr 4d, 1% In 5s, 48% In 5p and 8% in other orbitals. The d shell of Sr is wide enough to take in part of its neighbours' states, so its share can be too high. All the states, of both spins, per eV and atom: 0.720 at the Fermi level. Below it they average 1.144 over 0.3 eV and 0.766 over 1.5 eV, and above it 0.882 and 0.649. Within 1.5 eV of the Fermi level, and averaged over about 0.1 eV, that density is highest (1.51) at −0.25 eV, and stays above half of that from −0.62 to −0.03 eV. It is lowest (0.18) at +1.00 eV.", "The remaining notes are on the crystal's structure and ground state.", "DFT often gives a metal weak moments that the real one lacks, so this one's may not be real."]}, "run_times": {"this_property": ["Our DFT code, r²SCAN single point with density of states, 8 runs (16 atoms, 9×9×9 k-mesh for the density of states, spin-polarised): from 1.8 min (5×5×5 k-mesh) to 3.4 min (7×7×7 k-mesh) on 16 vCPUs (AMD EPYC), summing to 19 min.", "Of these, the runs added for the analysis of the shells (methods run: r²SCAN) used 2.7 vCPU-hours.", "Of these, the runs added for the analysis of the Fermi level (methods run: r²SCAN) used 2.2 vCPU-hours.", "A calculation may also rest on runs that weren't added for it."]}}